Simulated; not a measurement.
{"formula": "La3RuGe2", "space_group": "Pnma", "property": "electric field gradients and quadrupole couplings", "method": {"name": "r²SCAN", "program": "dft", "known_error": "In our tests on 74 crystals, 83 quadrupole couplings of various elements lay typically 10% from the measured ones, and within 25% four times in five, though small ones can be far off."}, "notes": ["The gradients are for atoms at rest. Vzz is the tensor's principal value of largest size. A coupling is the size of eQVzz/h, for the isotope's tabulated quadrupole moment Q (Stone, IAEA, INDC(NDS)-0833, 2021). A site's number counts its element's sites in the structure's order."], "caution": "Some of these results are doubtful; see the notes after them.", "values": {"sites": {"La1": {"Vzz_1e21_V_per_m2": 17.7, "asymmetry": 0.27, "Vzz_axis": "at 19° to its shortest bond (to Ru)", "isotope": "139La", "quadrupole_coupling_size_MHz": 88.2, "highest_NQR_line_MHz": 18.8}, "La2": {"Vzz_1e21_V_per_m2": -8.65, "asymmetry": 0.3, "Vzz_axis": "towards a neighbouring Ge", "isotope": "139La", "quadrupole_coupling_size_MHz": 43.1, "highest_NQR_line_MHz": 9.15}, "La3": {"Vzz_1e21_V_per_m2": 17.7, "asymmetry": 0.12, "Vzz_axis": "towards a neighbouring Ge", "isotope": "139La", "quadrupole_coupling_size_MHz": 88.0, "highest_NQR_line_MHz": 18.8}, "Ru": {"Vzz_1e21_V_per_m2": 17.4, "asymmetry": 0.29, "isotope": "101Ru", "quadrupole_coupling_size_MHz": 193, "highest_NQR_line_MHz": 57.0}, "Ge1": {"Vzz_1e21_V_per_m2": -4.59, "asymmetry": 0.53, "isotope": "73Ge", "quadrupole_coupling_size_MHz": 21.8, "highest_NQR_line_MHz": 3.54}, "Ge2": {"Vzz_1e21_V_per_m2": -1.96, "asymmetry": 0.09, "isotope": "73Ge", "quadrupole_coupling_size_MHz": 9.31, "highest_NQR_line_MHz": 1.55}}}, "structure": {"cell": {"a": 12.417, "b": 4.497, "c": 11.433}, "sites": [["La", "4c", 0.0635, 0.25, 0.1213], ["La", "4c", 0.2217, 0.25, 0.7899], ["La", "4c", 0.382, 0.25, 0.0475], ["Ru", "4c", 0.1209, 0.25, 0.3431], ["Ge", "4c", 0.2935, 0.25, 0.4832], ["Ge", "4c", 0.482, 0.25, 0.8079]], "relaxed_in": "r²SCAN", "starting_structure": "a calculated one from the Alexandria database"}, "ground_state": {"method": "r²SCAN", "program": "dft", "energy_above_hull_meV_per_atom": 22, "magnetic_order": "none"}, "notes_on_the_results": {"notes": ["At Ru, Ge1 and Ge2, a coarser mesh of k-points may change the gradient by up to a quarter, or by 0.04 × 10²¹ V/m² where it is small."]}, "run_times": {"this_property": ["r²SCAN single point with electric field gradients, 2 runs (24 atoms): 24 s (144 k-points) and 67 s (288 k-points) on 16 vCPUs."]}}